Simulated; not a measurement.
{"formula": "VO(PO4)", "space_group": "P2_1/c", "property": "spin–orbit splittings at the band edges", "method": {"name": "r²SCAN with spin–orbit coupling", "program": "dft", "known_error": "In our tests on 11 semiconductors with no atom heavier than tellurium, r²SCAN's split-off energies were typically 5% under the measured ones (in Carrier and Wei, arXiv:cond-mat/0403409), while its gaps are usually too narrow, and its spin splittings have had only one test against measurement (Sakano et al., arXiv:1205.3005)."}, "notes": ["The bands, and so the gap, were made self-consistent with spin–orbit coupling, with no atom moved.", "The crystal has an inversion, which with time reversal keeps every level twofold, so no band's spins are split.", "Coordinates of k are in the reciprocal axes of the conventional cell.", "The remaining notes are on the crystal's structure and ground state.", "The gap in r²SCAN is typically 20 to 30% too narrow, by our tests."], "structure": {"cell": {"a": 7.239, "b": 6.943, "c": 7.652, "beta": 121.84}, "sites": [["V", "4e", 0.2496, 0.2305, 0.0457], ["P", "4e", 0.2487, 0.625, 0.2544], ["O", "4e", 0.0508, 0.757, 0.1556], ["O", "4e", 0.2538, -0.0048, 0.9249], ["O", "4e", 0.2497, 0.1549, 0.2393], ["O", "4e", 0.2432, 0.0063, 0.5885], ["O", "4e", 0.4504, 0.7536, 0.3483]], "relaxed_in": "r²SCAN", "starting_structure": "a calculated one from the Alexandria database"}, "values": {"r²SCAN_gap_without_the_coupling_eV": 1.99, "r²SCAN_gap_with_the_coupling_eV": 1.99, "valence_top_at": "near k = (0.5, 0.46, 0)", "conduction_bottom_at": "Γ", "valence_spin_splitting_meV": 0, "valence_spin_splitting_coefficient_α_eV_Å": 0, "conduction_spin_splitting_meV": 0, "conduction_spin_splitting_coefficient_α_eV_Å": 0}, "ground_state": {"method": "r²SCAN", "program": "dft", "energy_above_hull_meV_per_atom": 0, "magnetic_order": "none"}, "notes_on_the_results": {"notes": ["Without the coupling, neither edge is a threefold level that lies clear of the other bands, so no split-off energy is given."]}, "run_times": {"this_property": ["r²SCAN+SOC single point with band energies (28 atoms, 36 k-points, with a search for the band edges over many further k-points): 15 s on 16 vCPUs (AMD EPYC)."]}}